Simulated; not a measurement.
{"formula": "MoGa4", "space_group": "Im-3m", "property": "electric field gradients and quadrupole couplings", "method": {"name": "r²SCAN", "program": "dft", "known_error": "In our tests on 74 crystals, 83 quadrupole couplings of various elements lay typically 10% from the measured ones, and within 25% four times in five, though small ones can be far off."}, "notes": ["The gradients are for atoms at rest. Vzz is the tensor's principal value of largest size. A coupling is the size of eQVzz/h, for the isotope's tabulated quadrupole moment Q (Stone, IAEA, INDC(NDS)-0833, 2021)."], "caution": "The crystal's structure or ground state is in some doubt; see the notes after the results.", "values": {"sites": {"Mo": {"Vzz_1e21_V_per_m2": 0.0}, "Ga": {"Vzz_1e21_V_per_m2": -21.3, "asymmetry": 0.0, "Vzz_axis": "along ⟨111⟩ (towards a neighbouring Mo)", "isotope": "69Ga", "quadrupole_coupling_size_MHz": 87.9, "highest_NQR_line_MHz": 44.0}}}, "structure": {"cell": {"a": 5.835}, "sites": [["Mo", "2a", 0, 0, 0], ["Ga", "8c", 0.25, 0.25, 0.25]], "relaxed_in": "r²SCAN", "starting_structure": "a calculated one, made by putting other elements into a structure from the Materials Project or the Crystallography Open Database and relaxing it with the learned potential PET-OMat"}, "ground_state": {"method": "r²SCAN", "program": "dft", "energy_above_hull_meV_per_atom": 0, "magnetic_order": "none"}, "notes_on_the_results": {"notes": ["Among the atoms of Ga, Vzz lies along 4 different directions.", "By Löwdin's projections, Ga's p orbital along the axis of Vzz holds 0.84 electrons, and the two across it 0.50 each on average. These counts move charge from anions to cations, so they compare only between sites with like neighbours, and to about 0.03 electron. In our tests such counts followed large changes of a gradient, but not always those of about 10%.", "The remaining notes are on the crystal's structure and ground state.", "Learned potentials relaxed some other structures of this formula and put them higher, and DFT didn't calculate them, so one may still be lower.", "The ground state's bands, in r²SCAN, touch or overlap only slightly, and that functional can close a real gap."]}, "run_times": {"this_property": ["r²SCAN single point with electric field gradients, 2 runs (5 atoms): 12 s (13×13×13 k-mesh) and 16 s (16×16×16 k-mesh) on 4 vCPUs (AMD EPYC).", "r²SCAN single point (5 atoms, 10×10×10 k-mesh): 10 s on 4 vCPUs (AMD EPYC).", "Together these used 2.5 vCPU-minutes."]}}